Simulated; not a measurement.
{"formula": "BiFeO3", "space_group": "R3c", "property": "infrared spectrum", "method": {"name": "PBEsol+U (U = 3.5 eV on Fe), from the harmonic vibrations at Γ and the Born charges", "program": "dft", "known_error": "In our tests of r²SCAN on 200 measured infrared and Raman lines of 41 crystals, half of the frequencies were within 1.6% and nine in ten within 7%, soft ones worst, but no intensity was compared with a measurement; none of those tests was in PBEsol+U."}, "notes": ["By symmetry, the optical modes are 4A1 + 9E, seen in both Raman and infrared spectra; and 5A2, seen in neither.", "The lines are at their harmonic, transverse frequencies. Stability away from Γ wasn't calculated. Only some are described one by one, mostly the strongest. Intensities are areas, averaged over directions and for a mole of the formula as it's written. A relative one has the largest as 100, and is null where symmetry forbids the line. Brackets give the direction of the field that is absorbed. Only the main shares of the kinetic energy are given. A line with no motion named may still stretch bonds.", "The values leave out spin–orbit coupling.", "The remaining notes are on the crystal's structure and ground state.", "In our tests on oxides, the gap in r²SCAN with a U missed measured ones by 0.5 eV on average, and was about as often too wide as too narrow.", "r²SCAN+U can choose the wrong magnetic order, or give one to a crystal that really has none."], "values": {"infrared_active_lines": 13, "strongest_line_cm-1": 258, "its_intensity_km_per_mol": 2067, "total_intensity_km_per_mol": 6228, "highest_polar_longitudinal_frequency_cm-1": 575, "lines": [{"frequency_cm-1": 86, "symmetry": "E (⊥ c)", "relative_intensity": 7, "raman_active": true, "kinetic_energy": "Bi 89%"}, {"frequency_cm-1": 142, "symmetry": "E (⊥ c)", "relative_intensity": 41, "raman_active": true, "kinetic_energy": "Bi 39%, O 35%, Fe 27%"}, {"frequency_cm-1": 161, "symmetry": "A1 (∥ c)", "relative_intensity": 10, "raman_active": true, "kinetic_energy": "Fe 40%, O 30%, Bi 30%"}, {"frequency_cm-1": 243, "symmetry": "E (⊥ c)", "relative_intensity": 29, "raman_active": true, "kinetic_energy": "O 61%, Fe 38%"}, {"frequency_cm-1": 245, "symmetry": "A1 (∥ c)", "relative_intensity": 17, "raman_active": true, "kinetic_energy": "O 81%, Fe 17%"}, {"frequency_cm-1": 258, "symmetry": "E (⊥ c)", "relative_intensity": 100, "raman_active": true, "kinetic_energy": "O 67%, Fe 33%"}, {"frequency_cm-1": 291, "symmetry": "A1 (∥ c)", "relative_intensity": 49, "raman_active": true, "kinetic_energy": "O 77%, Fe 22%", "motion": "stretches Fe–O"}, {"frequency_cm-1": 416, "symmetry": "E (⊥ c)", "relative_intensity": 7, "raman_active": true, "kinetic_energy": "O 85%, Fe 15%", "motion": "stretches Fe–O"}, {"frequency_cm-1": 494, "symmetry": "E (⊥ c)", "relative_intensity": 27, "raman_active": true, "kinetic_energy": "O 96%", "motion": "stretches Fe–O"}, {"frequency_cm-1": 620, "symmetry": "A2", "relative_intensity": null, "raman_active": false, "kinetic_energy": "O 99%", "motion": "stretches Fe–O"}], "all_absorbing_lines_cm-1": [86, 142, 161, 243, 245, 258, 265, 291, 326, 362, 416, 494, 507], "their_relative_intensities": [7, 41, 10, 29, 17, 100, 2, 49, 3, 3, 7, 27, 6]}, "structure": {"cell": {"a": 5.586, "c": 13.906}, "sites": [["Bi", "6a", 0, 0, 0], ["Fe", "6a", 0, 0, 0.2207], ["O", "18b", 0.1094, 0.352, 0.2854]], "relaxed_in": "r²SCAN+U (U = 2.5 eV on Fe)", "starting_structure": "a measured one from the Crystallography Open Database"}, "ground_state": {"method": "r²SCAN+U", "program": "dft", "energy_above_hull_meV_per_atom": 4, "magnetic_order": "antiferromagnetic"}, "notes_on_the_results": {"notes": ["Perturbation theory here doesn't take r²SCAN+U with spin, so the crystal was relaxed again in PBEsol+U, with a U of 3.5 eV on Fe. These results are for that crystal, and the structure that is given is the one from which it began. The new cell is 1.5% smaller, and its gap on the k-mesh is 2.02 eV.", "The Born charges, as means over directions and each element's atoms, are 4.77 for Bi, 4.08 for Fe and −2.95 for O."]}, "run_times": {"this_property": ["PBEsol+U single point, 2 runs (10 atoms, spin-polarised): 5 s (4×4×4 k-mesh) and 19 s (7×7×7 k-mesh) on 4 vCPUs (AMD EPYC).", "PBEsol+U relaxation (10 atoms, 4×4×4 k-mesh, spin-polarised, 8 steps): 42 s on 4 vCPUs (AMD EPYC).", "PBEsol+U single point with band energies, 3 runs (10 atoms, 7×7×7 k-mesh, spin-polarised): from 11 s (bands at 91 k-points) to 16 s (bands at 117 k-points) on 16 vCPUs (AMD EPYC), summing to 38 s.", "PBEsol+U single point with band energies (10 atoms, 7×7×7 k-mesh, bands at 19 k-points, spin-polarised): 25 s on 4 vCPUs (AMD EPYC).", "PBEsol+U DFPT Γ-point phonons, permittivity and Born charges with their ground state (10 atoms, 5×5×5 k-mesh, 6×6×6 k-mesh for the field's response in a reduced basis, spin-polarised): 3.6 min on 16 vCPUs (AMD EPYC).", "Together these used 73 vCPU-minutes."]}}